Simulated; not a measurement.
{"formula": "YBiO3", "space_group": "R3c", "property": "point defect", "of": {"defect": "interstitial O"}, "method": {"name": "r²SCAN supercell at one k-point, searched from several starting structures in PBEsol, corrected for its size, and set against HSE06's band edges", "program": "VASP 6.6.1, with our DFT code for the band edges and the permittivity, and pydefect 0.10.1 for the correction"}, "notes": ["Charges from +2 to −2 were calculated, in a supercell of 60 atoms whose images lie 10.5 Å apart. There, at one mean-value k-point, away from Γ, VASP relaxed 16 defect structures with PBEsol, and then, with r²SCAN, the best at each charge that the defect held. A relaxation stops, often at its first step in the second functional, once it is predicted to gain under 4 meV more in the first or 8 meV in the second, and that gain is counted. One that runs out of steps may have up to 50 meV left. The size correction (after Kumagai and Oba) uses a static permittivity of 21 to 26 by axis.", "The band edges are HSE06's, by our DFT code, 4.3 eV apart. Aligned by the mean electrostatic potential, HSE06's valence-band top lies 0.55 eV below r²SCAN's, and its conduction-band bottom 0.18 eV above r²SCAN's, whose gap is 3.57 eV with the supercell's settings. These values leave out spin–orbit coupling, which narrows the ground state's gap by 0.46 eV. Unless it is said below, a deep level stays put while those edges move, so its depth changes by that edge's shift.", "Each charge's spin was chosen at a k-point that splits degenerate levels, and in PBEsol unless another came close there, so a higher one may be the true one. Only its likeliest places were calculated, so a lower one may have been missed. Only the nearest neighbours are listed, so longer bonds may be left out.", "The remaining notes are on the crystal's structure and ground state.", "With spin–orbit coupling a gap in r²SCAN is usually too narrow, so it needn't be nearer the real one than the gap without."], "caution": "Some of these results are doubtful; see the notes after them.", "values": {"stable_charges": null, "transition_levels": null, "formation_energy_with_fermi_level_at_valence_band_top_eV": null, "formation_energy_with_fermi_level_in_mid_gap_eV": null}, "structure": {"cell": {"a": 6.055, "c": 15.025}, "sites": [["Y", "6a", 0, 0, 0], ["Bi", "6a", 0, 0, 0.2119], ["O", "18b", 0.0464, 0.2907, 0.1118]], "relaxed_in": "r²SCAN", "starting_structure": "a calculated one from the Materials Project"}, "ground_state": {"method": "r²SCAN", "program": "our DFT code", "energy_above_hull_meV_per_atom": 65, "magnetic_order": "none"}, "notes_on_the_results": {"notes": ["The defect's levels aren't settled, since at a charge of −2 the whole cell rearranged. Started from the same rearrangement, the perfect supercell gains nothing that matters in PBEsol, so the rearrangement is the defect's own, and reaches too far for this cell.", "The study goes on without counting those runs of the defect, so none of the numbers below is settled. As the Fermi level rises through the gap, the defect's charge goes from +2 to 0, then −2. (+2/0) lies 0.97 eV above the valence-band top and 3.33 eV below the conduction-band bottom. It takes more than one electron at once (negative U), and there the charge +1 lies 0.65 eV higher. (0/−2) lies 1.61 eV above the valence-band top and 2.69 eV below the conduction-band bottom. It takes more than one electron at once, but there the charge −1 lies 0.10 eV higher, so near that a negative U isn't shown.", "At a charge of −2, it has 2 Bi at 2.15 to 2.38 Å, 2 Y at 2.25 to 2.46 Å and 2 O at 2.36 to 2.60 Å, and one O atom has moved 0.8 Å away from it. At a charge of 0, it has 1 O at 1.51 Å. At a charge of +2, it has 1 O at 1.47 Å, and one O atom has moved 0.9 Å away from it.", "Formation energy, not settled: 0.76 eV with the Fermi level in mid-gap (−0.10 eV at the valence-band top and −3.55 eV at the conduction-band bottom), under the conditions of growth that favour the defect most, with a chemical potential, counted from the element at 0 K, of −1.10 eV for O, in equilibrium with O₂ gas at 1000 K and 1 bar. Under the conditions that favour it least, it costs 1.11 eV more. Where the energy is below zero, the defect would form until it had moved the Fermi level. These energies put the crystal 65 meV per atom above its competing phases of other formulas, so it is taken as level with them, which narrows the chemical potentials' range or fixes them.", "At a charge of 0 the defect can capture an electron from the conduction-band bottom, which frees 2.59 eV. Its luminescence isn't settled, since its levels aren't, so these numbers are only for information. The atoms then move, by 11.5 amu^½ Å in mass-weighted distance, and give 2.88 eV to phonons, which is more than that, so it gives off no light. Of that relaxation, 0.27 eV is the correction for the cell's size, mostly for the ions' polarisation beyond it. The motion and its forces are only those within the cell. By the forces that set off that motion, the phonons' mean energy is 25 meV, and so the Huang–Rhys factor is 114. The two states' parabolas cross 0.01 eV up, which is the classical barrier to capture without light. Any error in HSE06's gap passes into these energies. This capture is at the level (0/−1), 1.71 eV above the valence-band top and 2.59 eV below the conduction-band bottom. That isn't among the levels above, since the state at a charge of −1 misses being stable by 0.10 eV where it comes nearest. In that state, with one unpaired electron and 39% of the atoms' spin on one O, it has 1 Bi at 2.25 Å, 2 Y at 2.33 to 2.38 Å and 2 O at 2.45 to 2.63 Å, and one O atom has moved 1.0 Å away from it.", "At a charge of −2 at least one starting structure didn't settle, or rearranged the whole cell, and is left out. Not every starting structure settled in the search for a distortion that traps a hole at a charge of −2, so a lower state at a charge of −1 may have been missed.", "These further numbers aren't settled. Another state at a charge of −2 isn't counted, since the whole cell rearranged. If it is counted, then by r²SCAN's own states, at +2, +1, 0, −1 and −2, (0/−2) lies 1.38 eV above the valence-band top. The formation energy in mid-gap is then 0.30 eV, under the conditions of growth that favour the defect most. At a charge of −1 the search for a trapped hole found one that is bound by 1.41 eV, but without the hole that structure relaxes in PBEsol to 0.29 eV below the counted one at −2. The distortion that traps the hole costs 1.42 eV, so that its light would peak at 1.48 eV.", "The remaining notes are on the crystal's structure and ground state.", "Another structure of this formula, one built by analogy in space group C2/c, lies 14 meV per atom below the crystal.", "Without spin–orbit coupling, a wide gap in r²SCAN of an oxide of Bi is typically within about 10% of the measured edge of absorption."], "on_the_method": {"known_error": "This sort of defect wasn't checked systematically, but donors' levels deeper than 0.1 eV were 0.4 eV from measured ones on average, and anion vacancies' 0.6 eV; formation energies were 0.5 eV off for Schottky and Frenkel pairs, nearly all in halides, and a like calculation of neutral oxygen vacancies was 0.8 eV off."}}, "run_times": {"this_property": ["Our DFT code, r²SCAN single point (10 atoms, 4×4×4 k-mesh): 9 s on 4 vCPUs (Intel Xeon Platinum 8488C).", "Our DFT code, HSE06 single point with band energies (10 atoms, 3×3×3 k-mesh, bands at 4 k-points): 24 s on 16 vCPUs (AMD EPYC).", "Our DFT code, r²SCAN single point with band energies (10 atoms, 5×5×5 k-mesh, bands at 4 k-points): 8 s on 4 vCPUs (AMD EPYC).", "Our DFT code, r²SCAN DFPT Γ-point phonons, permittivity and Born charges with their ground state (10 atoms, 4×4×4 k-mesh, further k-points of its own for the field's response): 20 s on 16 vCPUs (AMD EPYC).", "pydefect, finite-size charge corrections, 27 runs: 2 to 3 s each on 4 vCPUs, summing to 65 s.", "Its runs, timed or not, include those on the perfect crystal, and any on an element, but not those behind its hull of competing phases."]}}